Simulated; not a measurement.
{"molecule": "TaCl4(OSiMe3)", "what": "The cross section and rate for the ionisation of tetrachloro(trimethylsiloxo)tantalum by electrons, with its polarisability, in the gas", "formula": "C3H9Cl4OSiTa", "ligands": {"OSiMe3": "trimethylsiloxo"}, "about": "Each species is calculated as one molecule in vacuum, in its lowest form found. Molecules are chosen to fill series, and some have never been made.", "series": ["The ions of TaCl4X, in the gas"], "method": {"structure": "The lowest form found of the neutral, a singlet, from starts that the learned potential OrbMol-v2 proposed. It was relaxed in ωB97X-D3(BJ), in PySCF.", "cross_section": "The binary-encounter-Bethe (BEB) model of Kim and Rudd (Phys. Rev. A 50, 3954), a formula with no fitted constant, on the binding and kinetic energies of Hartree–Fock orbitals from PySCF 2.15.1. Those are in def2-TZVP. The level with the largest share (85%) of the orbital that ωB97X-D3(BJ)'s ion lacks is moved to ωB97M-V's vertical ionisation energy, as is any that lies above that, and the others keep Hartree–Fock's energies, which are often too deep. The rates depend strongly on those levels, so they're rougher than the peak. It's the total over all the ions that a collision gives, but leaves out excitation followed by autoionisation. Orbitals of like energies are listed together. Atoms beyond Ne have that basis uncontracted, and SBKJC core potentials, after Huo and Kim (Chem. Phys. Lett. 319, 576). Ionisation from those cores is left out.", "on_G₀W₀'s_levels": "The same sum, on ωB97X-D3(BJ)'s orbitals in that basis, with their binding energies from PySCF's G₀W₀ (density-fitted, by analytic continuation), and with no level moved. Each estimates a band of the photoelectron spectrum, without spin–orbit coupling, though beyond about 20 eV a real band often breaks up into satellites. Levels that DFT puts deeper than 40 eV only keep DFT's energies, and are marked so. A level's make-up is Löwdin's, in the free atoms' orbitals.", "dipole_and_polarisability": "ωB97M-V without its VV10 term, in PySCF, with all electrons in x2c-TZVPPall and diffuse functions. The polarisability is the electronic part alone, from the dipole in small static fields."}, "checks_against_measurements": ["On 1 measured peak cross section of a transition metal's compound, BEB on Hartree–Fock's levels is off by 0.30 Å² (2.0%), but that is too few to judge. BEB on G₀W₀'s levels is off by 9.7%.", "The rates, and the cross sections away from the peak, aren't checked.", "On 23 measured first photoelectron bands of transition metals' compounds (mostly closed shells), G₀W₀ is off by a mean of 0.25 eV (2.6%) and at most 0.7 eV, which passes the limit of 5% that was set beforehand. Their deeper levels aren't checked.", "On 16 measured polarisabilities (of hydrides, halides, three metallocenes and OsO4), ωB97M-V is off by a mean of 0.31 Å³ (3.6%), which passes the limit of 6% that was set beforehand, as do its trends. It had no case like this one, so this counts as unchecked."], "vertical_ionisation_energy_eV": {"ωB97M-V": 10.68, "PBE0-D3(BJ)": 10.13, "r²SCAN-D4": 9.69, "B2GP-PLYP-D3(BJ)": 10.59}, "Hartree–Fock_orbitals_[binding_eV,kinetic_eV,electrons]": [[11.7, 26.0, 2, "moved to the ionisation energy"], [12.2, 29.4, 6], [12.4, 25.1, 4], [12.9, 26.4, 2], [13.2, 23.9, 2], [13.7, 22.2, 2], [14.2, 23.8, 2], [14.4, 29.0, 2], [14.8, 21.5, 2], [15.1, 26.9, 4], [15.2, 28.8, 6], [15.7, 26.1, 4], [15.8, 23.5, 2], [16.5, 24.9, 2], [17.0, 44.4, 4], [20.2, 47.7, 2], [25.7, 33.0, 4], [26.9, 29.5, 2], [29.3, 15.9, 6], [30.1, 14.6, 2], [36.7, 75.5, 2], [53.5, 46.6, 6], [92.5, 36.2, 2], [305.3, 435.9, 6], [560.9, 794.4, 2]], "BEB_cross_section_Å²": {"12 eV": 0.169, "15 eV": 2.23, "20 eV": 8.78, "30 eV": 18.1, "50 eV": 25.8, "70 eV": 27.5, "100 eV": 26.8, "200 eV": 21.2, "500 eV": 12.4, "1000 eV": 7.51}, "its_peak": {"eV": 75, "Å²": 27.6}, "BEB_rate_coefficient_for_Maxwellian_electrons_m³_per_s": {"kT = 2 eV": {"value": 3.3e-16, "with_the_methods'_highest_and_lowest_ionisation_energies": [3.3e-16, 4.1e-16]}, "kT = 3 eV": {"value": 3.6e-15, "with_the_methods'_highest_and_lowest_ionisation_energies": [3.6e-15, 4e-15]}, "kT = 5 eV": {"value": 2.9e-14, "with_the_methods'_highest_and_lowest_ionisation_energies": [2.9e-14, 3.1e-14]}, "kT = 10 eV": {"value": 1.7e-13, "with_the_methods'_highest_and_lowest_ionisation_energies": [1.7e-13, 1.8e-13]}}, "on_G₀W₀'s_levels": {"G₀W₀_levels_[binding_eV,kinetic_eV,electrons,make-up]": [[10.8, 26.3, 2, "100% Cl 3p"], [11.2, 29.7, 4, "67% Cl 3p"], [11.4, 24.8, 2, "96% Cl 3p"], [11.4, 29.8, 4, "52% Cl 3p, 30% C 2p"], [11.9, 27.1, 2, "56% Cl 3p, 27% C 2p"], [12.2, 24.7, 2, "83% Cl 3p"], [12.6, 22.8, 2, "89% Cl 3p"], [12.9, 25.0, 2, "86% Cl 3p"], [13.1, 30.8, 2, "69% Cl 3p"], [13.6, 23.6, 2, "49% Cl 3p, 20% C 2p"], [14.0, 28.3, 2, "55% Cl 3p, 20% Ta 5d"], [14.1, 27.1, 4, "42% C 2p, 27% H 1s"], [14.1, 31.5, 4, "44% C 2p, 24% H 1s"], [14.6, 25.1, 2, "44% Cl 3p, 24% C 2p"], [14.7, 26.7, 4, "42% C 2p, 24% H 1s"], [15.1, 39.8, 4, "46% O 2p"], [15.4, 25.5, 2, "53% C 2p, 20% H 1s"], [17.8, 46.2, 2, "55% O 2p"], [22.7, 33.9, 4, "52% C 2s, 36% H 1s"], [23.6, 30.1, 2, "48% C 2s, 31% H 1s"], [24.4, 16.0, 6, "92% Cl 3s"], [25.2, 14.7, 2, "82% Cl 3s"], [30.5, 75.9, 2, "76% O 2s"], [48.1, 46.4, 6, "97% Ta 5p", "DFT's"], [82.6, 36.6, 2, "98% Ta 5s", "DFT's"], [279.5, 435.5, 6, "99% C 1s", "DFT's"], [524.4, 793.8, 2, "100% O 1s", "DFT's"]], "BEB_cross_section_Å²": {"12 eV": 0.504, "15 eV": 3.99, "20 eV": 11.9, "30 eV": 22.4, "50 eV": 30.5, "70 eV": 32.0, "100 eV": 30.8, "200 eV": 24.1, "500 eV": 13.9, "1000 eV": 8.37}, "its_peak": {"eV": 71, "Å²": 32.0}, "BEB_rate_coefficient_for_Maxwellian_electrons_m³_per_s": {"kT = 2 eV": 5.5e-16, "kT = 3 eV": 5.5e-15, "kT = 5 eV": 4e-14, "kT = 10 eV": 2.2e-13}, "agreement": "Its first level, at 10.76 eV, is 1% above ωB97M-V's vertical ionisation energy without its spin–orbit shift. Its peak is 16% above that on Hartree–Fock's levels, and its rate at kT = 3 eV is 51% above theirs."}, "in_ωB97M-V": {"dipole_moment_D": 4.32, "mean_polarisability_Å³": 24.5}, "atoms_in_ωB97X-D3(BJ)_Å": "Ta 0.000 0.000 0.000; Cl -0.311 -2.184 -0.797; Cl 0.018 2.099 1.001; Cl 0.489 -0.923 2.050; Cl -1.989 0.555 -1.014; C 3.838 1.165 -2.301; Si 2.688 -0.273 -2.073; C 3.484 -1.696 -1.189; C 1.838 -0.771 -3.643; O 1.457 0.288 -1.034; H 4.263 1.488 -1.338; H 4.671 0.887 -2.966; H 3.314 2.023 -2.751; H 4.307 -2.112 -1.792; H 2.754 -2.500 -1.004; H 3.900 -1.376 -0.221; H 2.571 -1.147 -4.375; H 1.314 0.085 -4.096; H 1.102 -1.567 -3.454", "run_times": ["ωB97X-D3(BJ) relaxations of a neutral species, with its vibrations, and its single points in four functionals and with spin–orbit coupling, and its ions at that structure, its Hartree–Fock orbitals and its dipole in small fields, in PySCF (19 atoms): 2,634 s on 16 vCPUs (AMD EPYC).", "ωB97X-D3(BJ) single points of a neutral and its cation, with the neutral's Hartree–Fock orbitals and G0W0 levels, in PySCF (19 atoms): 381 s on 16 vCPUs (AMD EPYC)."]}